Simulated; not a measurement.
{"formula": "Ca6Mg5Sn", "space_group": "Cmmm", "property": "Bader charges", "method": {"name": "r²SCAN, with Bader's analysis of the density", "program": "our DFT code", "known_error": "In our tests on over 100 crystals, our DFT code's and VASP's mean charges of an element differed by 0.01 e in the median, and by about 0.3 e at most, in perchlorates, where our DFT code's match a calculation with all the electrons."}, "notes": ["Sites are numbered by element in the order of the structure's list, and are given only where an element's atoms differ by 0.05 e or more.", "A Bader charge is not an oxidation state: in a salt it's usually smaller, and in an alloy it also counts how the atoms share the space.", "Our own script averages the atoms' charges, and gives any maximum of the density on a bond between two like atoms of a non-metal or metalloid to those atoms.", "Electrons between the atoms, as in an electride, count as an atom's unless the density has a maximum there.", "The values leave out spin–orbit coupling."], "structure": {"cell": {"a": 5.556, "b": 16.778, "c": 7.81}, "sites": [["Ca", "4k", 0, 0, 0.2582], ["Ca", "8n", 0, 0.3379, 0.2525], ["Mg", "2b", 0.5, 0, 0], ["Mg", "4i", 0, 0.1676, 0], ["Mg", "4j", 0, 0.1757, 0.5], ["Sn", "2c", 0.5, 0, 0.5]], "relaxed_in": "r²SCAN", "starting_structure": "a calculated one from the Alexandria database"}, "values": {"mean_charges_e": {"Ca": 1.23, "Mg": -1.01, "Sn": -2.3}, "charges_of_unlike_sites_e": {"Mg1": -0.96, "Mg2": -1.14, "Mg3": -0.91}, "mean_basin_volumes_Å3": {"Ca": 17.6, "Mg": 40.7, "Sn": 55.2}}, "ground_state": {"method": "r²SCAN", "program": "our DFT code", "energy_above_hull_meV_per_atom": 58, "magnetic_order": "none"}, "run_times": {"this_property": ["Our DFT code, r²SCAN single point with Bader charges (12 atoms, 300 k-points): 16 s on 16 vCPUs (Intel Xeon)."]}}